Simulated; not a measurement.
{"formula": "CaMg3O4", "space_group": "Cmmm", "property": "elastic stiffness", "method": {"name": "r²SCAN, from the stresses under strains of about 1% with the atoms relaxed, at 0 K", "program": "dft", "known_error": "In our tests of r²SCAN on semiconductors and insulators without moments, the bulk modulus was typically 6% from the measured one (167 crystals), and the shear modulus 4%, mostly too high (57)."}, "notes": ["The constants are the independent ones, in Voigt's notation, with x along a and y in the plane of a and b.", "The first three moduli are a polycrystal's, as Hill's means of Reuss's and Voigt's bounds, and they give the sound speeds and the Debye temperature. The hydrostatic bulk modulus is a single crystal's, in the limit of zero pressure. The minimum conductivity is Cahill's estimate of what vibrations alone would carry in the same solid fully disordered, at high temperature, and isn't the crystal's.", "An elastically stable crystal can still have unstable vibrations.", "The remaining notes are on the crystal's structure and ground state.", "The gap in r²SCAN is typically 20 to 30% too narrow, by our tests."], "values": {"bulk_modulus_GPa": 149, "shear_modulus_GPa": 108, "young_modulus_GPa": 262, "poisson_ratio": 0.21, "elastically_stable": true, "elastic_constants_GPa": {"C11": 310, "C12": 85.6, "C13": 57.3, "C22": 272, "C23": 90.8, "C33": 293, "C44": 119, "C55": 91.6, "C66": 123}, "density_g_per_cm3": 3.51, "hydrostatic_bulk_modulus_GPa": 149, "bulk_modulus_bounds_GPa": [149, 149], "shear_modulus_bounds_GPa": [107, 109], "universal_anisotropy_index": 0.1, "bulk_over_shear_modulus": 1.38, "young_moduli_along_x_y_z_GPa": [280, 229, 260], "linear_compressibilities_along_x_y_z_per_TPa": [2.19, 2.22, 2.3], "longitudinal_sound_speed_km_per_s": 9.14, "transverse_sound_speed_km_per_s": 5.55, "mean_sound_speed_km_per_s": 6.14, "debye_temperature_K": 835, "minimum_lattice_thermal_conductivity_W_per_m_K": 2.4}, "structure": {"cell": {"a": 6.194, "b": 8.747, "c": 3.089}, "sites": [["Ca", "2a", 0, 0, 0], ["Mg", "2b", 0.5, 0, 0], ["Mg", "4f", 0.25, 0.25, 0.5], ["O", "4h", 0.268, 0, 0.5], ["O", "4i", 0, 0.2588, 0]], "relaxed_in": "r²SCAN", "starting_structure": "a calculated one from the Alexandria database"}, "ground_state": {"method": "r²SCAN", "program": "dft", "energy_above_hull_meV_per_atom": 97, "magnetic_order": "none"}, "run_times": {"this_property": ["r²SCAN relaxation in a fixed cell for the elastic constants, 6 runs (8 atoms, 240 k-points, 3 steps): 5 to 8 s each on 16 vCPUs, summing to 39 s."]}}